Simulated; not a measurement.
{"fragment": "AlH2(N(CH3)3)", "formula": "AlC3H11N", "face": "Al₃Ti(110)", "about": "Part of a network of reactions for the thermal atomic layer deposition of Al3Ti on itself. The slab was cut from the crystal at rev-vdW-DF2's lattice (a = 3.833, c = 8.610 Å), and is 8.1 Å thick, with its lowest 57% of atoms held and Al outermost. In rev-vdW-DF2 it had the lowest surface energy of 23 endings of 9 low-index faces that aren't polar, each in its smallest cell, at chemical potentials midway between those of the film's equilibria with its two neighbouring solids. In rev-vdW-DF2's tests of this slab with Cl, CO and an adatom, a finer k-mesh than the energies' moved an energy of adsorption by up to 0.03 eV (1.9%), a wider cell (where the site was the same) by 0.007 eV (0.5%), and more held layers by 0.07 eV (4.5%), where the percentages are of those energies' mean size.", "method": "Plane-wave PAW DFT. rev-vdW-DF2 made the structures and vibrations, from starts that learned potentials proposed, and r²SCAN+rVV10, optB88-vdW and RPBE are single points on those structures. optB88-vdW is close kin to rev-vdW-DF2, so their agreement shows little, and RPBE has no dispersion, so it binds large fragments too weakly. A star marks what is adsorbed. Each fragment is alone in its cell on a clean face, where a film that grows is crowded and rough. Energies are electronic, with no zero-point energy unless they say so. The slab is Al66Ti18, with its lowest 48 atoms held, in a cell of 1.40 nm² by 27.5 Å, with a dipole correction. Its k-mesh is 2×2 shifted for structures and 3×3 shifted for energies, which are extrapolated from a Gaussian smearing of 0.2 eV. Each energy had a search for lower electronic states. rev-vdW-DF2's also tested for a magnet, and the other methods have spin only where it found one. Free molecules and solids were relaxed in rev-vdW-DF2 too, in cells and meshes of their own, and each method has one cutoff for them and the slab. Atoms count as bonded within 1.22 times the sum of their covalent radii plus 0.1 Å, and hollows of different stacking aren't told apart. Wavenumbers are with the slab held still, so by the reduced mass the stretch of a bond to one of its atoms is too low, by up to about half where that atom is much the lighter.", "search": "The learned potential PET-MAD relaxed 112 starts, which were made by docking it at random sites. It then tried 96 changes to the lowest. Another learned potential relaxed 144 more starts. DFT relaxed 5 of the proposed structures.", "known_errors": ["Against 9 binding energies of H, O and small molecules on Ru, Rh and Ir, derived from measurements, the mean absolute error was 0.33 eV (29% of the mean size) in rev-vdW-DF2, 0.49 (43%) in r²SCAN+rVV10, 0.33 (29%) in optB88-vdW and 0.29 (25%) in RPBE. In rev-vdW-DF2, all of them were too strong. RPBE's error is mostly that of NH₃ and two alkanes, which it binds too weakly or not at all. In rev-vdW-DF2, 7 differences between them of over 0.2 eV (0.61 on average) were 25% off, and 100% had the right sign. So rev-vdW-DF2 missed our pass mark (0.2 eV and 25%, with differences under 50% off and 85% right in sign). Trends between faces are barely tested. No measured case had a halogen, a precursor or a large ligand, or was on Mo or a compound.", "In all 26 whole reactions that were checked against tabulated enthalpies (of metal halides, carbonyls and RuO₄), all four methods put the way from the gaseous precursor to the film too far uphill, by a mean 1.6 to 1.9 eV a molecule (47% to 57% of the mean size). Their spread doesn't show this error, and how it's shared among the steps is unknown.", "A random 75 early fragments were searched again, about three times as hard and from another seed. In rev-vdW-DF2 that found a state over 0.1 eV lower (3% of a mean formation energy) in 6 of them, by at most 0.8 eV. The larger ones among them had had about 50 to 65 starts on PET-MAD, where later ones have 112."], "first_starts_that_became_something_else_on_PET-MAD": {"AlH(N(CH3)3)* + H*": 28, "Al(N(CH3)3)* + 2 H*": 1}, "formation_energy_eV": {"reaction": "Al(solid) + 3 CH4(g) + NH3(g) → AlH2(N(CH3)3)* + 2 H2(g)", "rev-vdW-DF2": 1.14, "r²SCAN+rVV10": 1.25, "optB88-vdW": 1.02, "RPBE": 2.62, "range": "1.60 eV, 106% of their mean size (0.23 eV without RPBE)", "signs": "agree"}, "in_rev-vdW-DF2": {"bonded": "Al to 4 Al and 1 Ti; H to 1 Al (×2)", "bonds_to_the_slab_Å": {"Al1–Ti(s)": [2.63], "Al1–Al(s)": [2.65, 2.66, 3.12, 3.12], "H15–Al(s)": [1.83], "H16–Al(s)": [1.83]}, "own_bonds_Å": {"Al1–N6": 2.09, "C2–N6": 1.49, "N6–C7": 1.49, "N6–C11": 1.49, "Al1–H15": 1.78, "Al1–H16": 1.78}, "bader_charge_e": -0.62, "bader_charges_e": {"Al1": 1.14, "C2": 0.28, "N6": -1.12, "C7": 0.27, "C11": 0.27}, "work_function_eV": {"clean": 4.3, "with_it": 3.09}, "d_band_centre_of_the_bonded_atoms_when_clean_eV": 1.23, "largest_move_of_a_slab_atom_Å": 0.12, "wavenumbers_cm-1": "34 57 72 124 156 171 247 254 283 299 305 338 414 415 493 502 576 799 975 975 999 1032 1076 1081 1113 1197 1208 1212 1221 1228 1386 1387 1421 1427 1427 1434 1449 1451 1462 2917 2920 2931 2994 2996 3018 3027 3028 3051", "structure_Å": "Al1 0.00 0.00 1.27; C2 -0.23 -0.01 4.19; H3 -0.84 -0.92 4.05; H4 -0.87 0.87 4.05; H5 0.20 -0.01 5.20; N6 0.86 0.01 3.18; C7 1.67 1.23 3.37; H8 1.05 2.12 3.20; H9 2.07 1.26 4.40; H10 2.51 1.24 2.66; C11 1.71 -1.19 3.36; H12 2.55 -1.16 2.64; H13 1.12 -2.10 3.19; H14 2.12 -1.21 4.39; H15 -0.98 -1.40 1.75; H16 -0.98 1.40 1.75; Ti(s) 0.49 0.00 -1.32; Al(s) -0.95 -2.19 0.10; Al(s) 1.82 2.14 -0.08; Al(s) 1.82 -2.14 -0.08; Al(s) -0.95 2.18 0.10"}, "run_times": ["a search for a fragment's poses with the learned potential PET-MAD (100 atoms): 807 s on 16 vCPUs (AMD EPYC).", "relaxations with a learned potential, and not DFT (100 atoms): 31 s on one shared H100.", "rev-vdW-DF2 relaxation of a slab, 6 runs (84 to 100 atoms): 22 to 820 s each on 16 vCPUs (AMD EPYC, Intel Xeon).", "rev-vdW-DF2 single point on a slab, with a search for lower electronic states, 3 runs (84 to 100 atoms): 15 to 220 s each on 16 vCPUs (AMD EPYC).", "r²SCAN+rVV10 single point on a slab, with a search for lower electronic states, 2 runs (84 to 100 atoms): 85 to 905 s each on 16 vCPUs (AMD EPYC, Intel Xeon).", "optB88-vdW single point on a slab, with a search for lower electronic states, 2 runs (84 to 100 atoms): 29 to 36 s each on 16 vCPUs (AMD EPYC).", "RPBE single point on a slab, with a search for lower electronic states, 2 runs (84 to 100 atoms): 21 to 36 s each on 16 vCPUs (AMD EPYC).", "rev-vdW-DF2 force constants of an adsorbate by finite differences in the DFT code, 3 runs (100 atoms): 359 to 1,232 s each on 16 vCPUs (AMD EPYC, Intel Xeon)."]}